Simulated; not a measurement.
{"formula": "CuMn3O8", "space_group": "R-3m", "property": "magnetic ground state among collinear orders", "method": {"name": "r²SCAN+U+rVV10 (U = 1.7 eV on Mn)", "program": "dft", "known_error": "On oxides and halides with a U in our tests, it told rightly whether a magnet has a net moment or is an antiferromagnet in 158 of 184, missed measured ordered moments by 0.3 μB on average, and gave an order to 10 of 11 that really have none. Its competing phases and elements may have used one too. Put on one zero, their energies agreed within 0.13 meV per atom in nine of ten, but about one magnetic run in fifty ended in another state."}, "notes": ["The moments are spins alone, and a site's is that within a sphere whose radius is about 0.4 of its atom's shortest bond.", "A label such as O1 counts that element's sites, in the structure's order.", "r²SCAN binds monovalent Cu in oxides too weakly against divalent Cu and the metal, by about 0.1 eV for each Cu atom in our test against measurement. So it makes Cu₂O unstable against CuO and Cu, though the real one is stable."], "caution": "Some of these results are doubtful; see the notes after them.", "values": {"magnetic_order": "ferrimagnetic", "kind_of_order_is_decided_in_this_method": false, "net_moment_μB_per_formula_unit": 8.0, "magnetisation_T": 0.75, "site_moments_μB": {"Cu": -0.46, "Mn": 2.67, "O1": -0.05, "O2": -0.1}, "spin_polarisation_at_fermi_level_percent": -100, "whole_band_gap_of_the_insulating_spin_eV": 0.68, "list_of_orders": [{"order": "parallel spins on Mn with Cu opposed", "energy_meV_per_magnetic_atom": 0}, {"order": "spins opposed in none of the Mn–Mn pairs at 2.86 Å, all at 4.68 Å and none at 4.96 Å", "energy_meV_per_magnetic_atom": 1.1}, {"order": "spins opposed in 2/3 of the Mn–Mn pairs at 2.86 Å, 2/3 at 4.68 Å and 1/3 at 4.96 Å", "energy_meV_per_magnetic_atom": 25}, {"order": "spins opposed in 2/3 of the Mn–Mn pairs at 2.86 Å, 1/3 at 4.68 Å and 2/3 at 4.96 Å", "energy_meV_per_magnetic_atom": 25}]}, "structure": {"cell": {"a": 5.726, "c": 13.124}, "sites": [["Cu", "3a", 0, 0, 0], ["Mn", "9e", 0.5, 0, 0], ["O", "6c", 0, 0, 0.261], ["O", "18h", 0.1648, 0.8352, 0.5944]], "relaxed_in": "r²SCAN+U+rVV10 (U = 1.7 eV on Mn)", "starting_structure": "a calculated one from the Alexandria database"}, "ground_state": {"method": "r²SCAN+U+rVV10", "program": "dft", "energy_above_hull_meV_per_atom": 149}, "notes_on_the_results": {"notes": ["By their coarse meshes of k-points, the list's energies can be several meV off.", "The polarisation is averaged over about 0.1 eV, and is negative since it favours the minority spin.", "The magnetic order is undecided, since the lowest states are too close to rank with confidence. One of them has opposed spins and no net moment, and the values are for another.", "This is the lowest state found from 21 collinear starts. The list's distances and energies, per Mn, are from rougher runs with fewer k-points, on the structure relaxed from parallel spins. With the two compared states relaxed and with the full k-points, the best other state whose large spins aren't parallel lies 2.2 meV per Mn higher. The list leaves out further states, from +27 up.", "The electrons with a U may settle in several states, and this is the lowest that a search found in this cell.", "It is a half-metal, with its gap in the majority spin.", "The crystal comes out as a metal with its U, which suits insulators: a U favours moments, and an order of charges or orbitals that would open a gap can be missed."]}}